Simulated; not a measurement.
{"formula": "LiPbClF2", "space_group": "Cmcm", "property": "effective masses", "method": {"name": "r²SCAN without spin–orbit coupling or phonons, as the bare bands' conductivity masses, averaged over each edge's carriers at 300 K", "program": "The DFT code and BoltzTraP2 26.3.1", "known_error": "Without spin–orbit coupling, masses in compounds of Tl, Pb, Bi, Po or At can be far off, and in our tests on two lead chalcogenides were about four times the measured ones or more."}, "notes": ["A carrier's mass is the harmonic mean over directions.", "The distance to the next band is the least at one k-point, among the states within 0.1 eV of the edge.", "Spin–orbit coupling on its heavy atoms can change the masses markedly.", "Coordinates of k are in the reciprocal axes of the conventional cell.", "The remaining notes are on the crystal's structure and ground state.", "Without spin–orbit coupling, the gap in r²SCAN of a halide of Tl or Pb is typically about 10% too narrow.", "With spin–orbit coupling a gap in r²SCAN is usually too narrow, so it needn't be nearer the real one than the gap without."], "structure": {"cell": {"a": 5.54, "b": 11.818, "c": 5.396}, "sites": [["Li", "4c", 0, 0.0196, 0.25], ["Pb", "4c", 0, 0.3741, 0.25], ["Cl", "4c", 0, 0.7584, 0.25], ["F", "8e", 0.2416, 0, 0]], "relaxed_in": "r²SCAN", "starting_structure": "a calculated one from the Open Quantum Materials Database"}, "values": {"electron_mass_mₑ": 1.1, "electron_masses_by_direction_mₑ": {"along c": 0.74, "along a": 1.3, "along b": 1.9}, "electron_density_of_states_mass_mₑ": 1.2, "effective_density_of_conduction_states_at_300_K_per_cm3": 3.2e+19, "conduction_bottom_at": "zone-boundary point k = (0, 1, 0)", "distance_to_the_next_conduction_band_eV": 0.37, "hole_mass_mₑ": 2.7, "hole_masses_by_direction_mₑ": {"along a": 1.1, "along c": 5.2, "along b": 22}, "hole_density_of_states_mass_mₑ": 12, "effective_density_of_valence_states_at_300_K_per_cm3": 9.8e+20, "valence_top_at": "near k = (0.5, 0.5, 0.35)", "distance_to_the_next_valence_band_eV": 0.0}, "ground_state": {"method": "r²SCAN", "program": "dft", "energy_above_hull_meV_per_atom": 63, "magnetic_order": "none"}, "run_times": {"this_property": ["r²SCAN single point with band energies, 3 runs (10 atoms, 48 k-points): from 9 s (bands at 1 k-point) to 20 s (bands at 62 k-points) on 4 vCPUs (Intel Xeon), summing to 43 s.", "r²SCAN single point with band energies, 4 runs (10 atoms, 48 k-points): from 8 s (bands at 285 k-points) to 14 s (bands at 320 k-points) on 16 vCPUs (Intel Xeon), summing to 44 s.", "BoltzTraP2, band interpolation and Boltzmann transport (10 atoms, 4 bands, 602 irreducible k-points): 21 s on 4 vCPUs (AMD EPYC).", "Together these used 16 vCPU-minutes."]}}